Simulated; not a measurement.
{"formula": "Cd4OF6", "space_group": "P4_2/nmc", "property": "relaxed structure and formation energy", "method": {"name": "r²SCAN", "program": "dft", "known_error": "On oxides and halides in our tests, it missed measured formation enthalpies by 0.07 eV per atom and volumes by 1% on average. Its competing phases and elements may have used any of our builds. Put on one zero, their energies agreed within 0.13 meV per atom in nine of ten, but about one magnetic run in fifty ended in another state."}, "notes": ["A learned potential took the relaxation's first steps, and DFT finished it. No distortion of lower symmetry was looked for, except any that an order of spins or orbitals brings, so the crystal may be unstable against one.", "The hull is built from a list of measured and predicted phases of these elements, in the same method. Most of those were relaxed by a learned potential and then loosely by DFT, which in a few left the potential's cell as it was.", "A label such as F1 counts that element's sites, in the structure's order.", "The formation energy is relative to hcp Cd, O₂ molecules and F₂ molecules.", "The gap of an oxide of Zn, Cd, In or tetravalent Sn in r²SCAN is often half the real one."], "caution": "Some of these results are doubtful; see the notes after them.", "values": {"formation_energy_eV_per_atom": -2.274, "energy_above_hull_meV_per_atom": 0, "cohesive_energy_eV_per_atom": 3.4, "band_gap_eV": 2.5, "gap_is_direct": false, "least_direct_gap_eV": 2.52, "density_g_per_cm3": 6.31, "volume_Å3_per_atom": 13.87, "magnetic_order": "none", "dimensions_of_bonding": 3, "is_polar": false, "nearest_neighbours_Å": {"Cd–O": 2.17, "Cd–F": 2.24}, "neighbours": {"Cd": "1 O at 2.17 Å and 6 F at 2.24 to 2.42 Å", "O": "4 Cd at 2.17 Å", "F1": "4 Cd (2 at 2.24 and 2 at 2.37 Å)", "F2": "4 Cd (2 at 2.31 and 2 at 2.42 Å)"}, "shortest_distances_of_other_pairs_Å": {"Cd–Cd": 3.42}, "lowest_mixture_of_other_formulas": [{"formula": "CdF2", "space_group": "Fm-3m", "share_of_atoms": 0.818, "formation_energy_eV_per_atom": -2.495, "structure_is_from": "the Materials Project"}, {"formula": "CdO", "space_group": "Fm-3m", "share_of_atoms": 0.182, "formation_energy_eV_per_atom": -1.257, "structure_is_from": "the Materials Project"}], "energy_above_that_mixture_meV_per_atom": -4}, "measured": ["Measured at 293 K: a = 7.499 Å and c = 5.406 Å (Aftati et al., European Journal of Solid State and Inorganic Chemistry 30, 1063, 1993; COD 4030609). The relaxed volume is 0.3% larger. In the measured cell, the relaxed fractional coordinates put every atom within 0.05 Å of its measured place.", "Measured: volume 13.82 Å³/atom (293 K, diffraction)."], "structure": {"origin_choice": 2, "cell": {"a": 7.508, "c": 5.411}, "sites": [["Cd", "8g", 0.25, 0.002, 0.053], ["O", "2a", 0.75, 0.25, 0.75], ["F", "4d", 0.25, 0.25, 0.3232], ["F", "8f", 0.5372, 0.4628, 0.25]], "relaxed_in": "r²SCAN", "before_relaxation": {"source": "a measured one from the Crystallography Open Database", "space_group": "P4_2/nmc", "origin_choice": 2, "cell": {"a": 7.499, "c": 5.406}, "sites": [["Cd", "8g", 0.25, 0.0016, 0.052], ["O", "2a", 0.75, 0.25, 0.75], ["F", "4d", 0.25, 0.25, 0.3309], ["F", "8f", 0.5412, 0.4588, 0.25]]}}, "notes_on_the_results": {"notes": ["Through its 1 O and 6 F, Cd shares edges with 9 Cd, and corners with 3 Cd.", "Learned potentials relaxed some other structures of this formula and put them higher, and DFT didn't calculate them, so one may still be lower. The nearest is in space group P6_3mc, and is estimated to lie about 45 meV per atom higher.", "The relaxed crystal is itself among the listed phases, one from the Materials Project, and the Materials Project or the COD lists a sample in its space group.", "No moments survive from a start with parallel spins.", "The band gap is indirect, from Z to Γ. The least direct gap lies at Γ."]}, "run_times": {"relaxation_and_ground_state": ["r²SCAN single point, 2 runs (22 atoms): 16 s (45 k-points, spin-polarised) and 18 s (175 k-points) on 4 vCPUs (AMD EPYC).", "r²SCAN relaxation (22 atoms, 45 k-points, 5 steps): 9 s on 16 vCPUs (AMD EPYC).", "r²SCAN single point with band energies (22 atoms, 45 k-points, bands at 39 k-points): 10 s on 16 vCPUs (AMD EPYC).", "r²SCAN single point with band energies (22 atoms, 45 k-points, bands at 12 k-points): 14 s on 4 vCPUs (AMD EPYC).", "Together these used 8.3 vCPU-minutes."]}}